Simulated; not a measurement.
{"material": "Fm-3m Ni(111) on P6₃/mmc Co(0001)", "family": "joints between two conductors", "design": {"substrate": "Co", "film": "Ni", "fit": 1}, "method": "One abrupt interface between two stoichiometric slabs in vacuum, at 0 K, with the film strained to the substrate. Indices are on the axes of each space group's standard setting. Each crystal was relaxed beforehand in r²SCAN+rVV10 in VASP. The learned potential PET-MAD ranked its faces and endings, and with D3 chose the arrangement, and but for magnetic metals and some other magnets set the film's thinning and inner displacements and each slab's far face, which DFT holds as they are. r²SCAN+rVV10 in our DFT code (PAW, 480 eV, dipole correction) relaxed up to 6 Å on each side of the interface, and the same atoms of each slab alone, for up to three pairs of endings. The values are those of the pair with the highest work of separation less the cost of its two cuts, which is the potential's less what the bare slabs gain in DFT.", "check_against_measurements": {"summary": "The works were compared with published values for 30 pairs. The 6 pairs of solid elements, whose values rest on estimated surface energies, were 0.27 J/m² off (root mean square), but the 24 of a metal on a carbide, nitride or boride, mostly measured as liquid drops and then raised by 28% (the median by which the solid metals' calculated surface energies exceed their liquids' measured surface tensions), were 1.3 J/m² too high on average, and their differences hardly beat predicting none (1.15 against 1.26 J/m²). The work functions of 41 faces, nearly all of elements, were 0.31 eV off, and 0.11 eV too low on average. Works between other compounds, and the distance, are unchecked. About a fifth of the library was added after this comparison: most of its magnets, ordered alloys and semimetals, every crystal of over 24 atoms, and those with Pr, Nd or a noble gas.", "properties": {"work of separation": {"bar": "missed, with an error in a change of 1.18 J/m², against a bar of 0.45 and 1.44 for predicting no change", "least_change_taken_as_resolved": "1.45 J/m²"}, "contact potential": {"bar": "missed, with an error in a change of 0.41 eV, against a bar of 0.30 and 0.82 for predicting no change", "least_change_taken_as_resolved": "0.45 eV"}}}, "warnings": ["Nothing tests how far the two crystals would react in time, or whether this interface could be grown. Other faces, endings or oxygen contents can give very different values."], "substrate": {"formula": "Co", "space_group": "P6_3/mmc", "lattice_lengths_A": [2.466, 2.466, 4.003], "face": "(0001)", "cells_in_the_ending": 1, "outer_planes_before_relaxing": "Co, Co at 2.0 Å", "bare_work_function_eV": 5.08}, "film": {"formula": "Ni", "space_group": "Fm-3m", "lattice_lengths_A": [3.469, 3.469, 3.469], "face": "(111)", "cells_in_the_ending": 1, "outer_planes_before_relaxing": "Ni, Ni at 2.0 Å", "note": "The lattice lengths are the unstrained crystal's, and the bare levels the strained film's.", "bare_work_function_eV": 4.95}, "fit": "1 cell of Ni(111) on 1 of Co(0001), with [1-10] along [11-20], in 5.3 Å² and 12 atoms; the film is strained by +0.5% and +0.5% in the plane and −0.6% along its normal", "values": {"work_of_separation_J_per_m2": 5.03, "shortest_distance_across_A": 2.46, "contact_potential_eV": -0.13}, "standard_errors": {}, "definitions": {"work_of_separation_J_per_m2": "The energy to part the interface into two relaxed slabs, with the film still strained.", "shortest_distance_across_A": "The shortest distance between an atom of the substrate and one of the film.", "contact_potential_eV": "The film's work function less the substrate's, on the bare faces that join."}, "search": ["the learned potential PET-MAD, with D3's dispersion, relaxed 32 placings, and has a work of separation of 5.46 J/m² for this one", "Co ends, before relaxing and in one cell of its face, in Co, Co at 2.0 Å", "the potential has no spin, and was given Ni in place of Co", "in the search, ferromagnetic Co kept its bulk's structure throughout", "in the search, ferromagnetic Ni kept its bulk's structure throughout"], "other_endings": [], "bonding": "shortest distance across 2.46 Å (Ni–Co, the film's atom first); contacts within 1.17 times their covalent radii and 0.7 Å of both atoms' shortest: Ni–Co 57.0 per nm² at 2.46 Å", "structure": {"cell_A": [[2.466, 0.0, 0.0], [-1.233, 2.136, 0.0], [0.0, 0.0, 35.84]], "symbols": "Co Co Co Co Co Co Ni Ni Ni Ni Ni Ni", "substrate_atoms": 6, "positions_from_the_learned_potential_A": [[-0.0, 1.42, 6.96], [1.23, 0.71, 8.96], [-0.0, 1.42, 10.96], [1.23, 0.71, 12.96], [-0.0, 1.42, 14.96], [1.23, 0.71, 16.96], [1.24, 0.71, 28.88], [0.01, 1.42, 26.89], [0.01, 0.0, 24.9], [1.24, 0.71, 22.91], [0.01, 1.42, 20.92], [0.01, 0.0, 18.93]], "relaxed_positions_A": [[0.0, 1.42, 6.96], [1.23, 0.71, 8.96], [0.0, 1.42, 10.96], [1.24, 0.71, 12.92], [-0.01, 1.43, 14.96], [1.23, 0.71, 16.93], [1.25, 0.71, 28.91], [0.01, 1.42, 26.92], [0.01, -0.0, 24.92], [1.24, 0.71, 22.93], [0.01, 1.42, 20.94], [0.0, 0.0, 18.94]], "largest_force_eV_per_A": 0.042}, "run_times": ["structure search with the learned potential PET-MAD and D3 (12 atoms): 39 s on 16 vCPUs (AMD EPYC).", "r²SCAN+rVV10 relaxation of a slab in our DFT code, 3 runs (6 to 12 atoms): 20 to 53 s each on 16 vCPUs (AMD EPYC).", "r²SCAN+rVV10 single point of a slab in our DFT code, 3 runs (6 to 12 atoms): 12 to 73 s each on 16 vCPUs (AMD EPYC, Intel Xeon)."]}